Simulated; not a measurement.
{"formula": "Rb2WO4", "space_group": "C2/m", "property": "doping limits", "method": {"name": "r²SCAN supercells of the charged native defects, at one k-point, corrected for their size, and set against HSE06's band edges", "program": "VASP 6.6.1, with our DFT code for the band edges and the permittivity, and pydefect 0.10.1 for the correction", "known_error": "Where two crystals' limits differed by 0.75 eV or more, the one with the lower value had reached the higher measured carrier density in 26 of 26 p-type pairs, mostly against three oxides, and 36 of 47 n-type ones, and in wide gaps the limits can be too hopeful by 0.7 eV or more."}, "notes": ["The limits are from vacancies of Rb, W and O; the vacancy of a whole WO₄ ion; interstitial Rb, W and O; the antisites O on Rb, O on W, Rb on O, W on O and W on Rb. Net charges are in brackets, with any spin. With its electrons paired, each is taken at its usual charges, or, if it has none, at growing charges of both signs, up to one that is too great for it, and beyond 4 only as far as its ions' full charges lead. Unpaired electrons are tried where one of those states has a level for them. A listed state needn't be the defect's stable one anywhere in the gap, and at a high charge may include carriers that the host traps beside it. No molecular ion was calculated as an interstitial. The supercell has 56 atoms, and its images lie 10.1 Å apart. There, at one mean-value k-point, away from Γ, VASP relaxed 98 defect structures with PBEsol, and then, with r²SCAN, each defect's best at each charge that it held. A relaxation stops, often at its first step in the second functional, once it is predicted to gain under 4 meV more in the first or 8 meV in the second, and that gain is counted. One that runs out of steps may have up to 50 meV left. The size correction (after Kumagai and Oba) uses a static permittivity of 5.0 to 8.0 by axis.", "A limit is the Fermi level at which the first of these native defects costs nothing, and says nothing of whether a dopant dissolves or is shallow.", "The remaining notes are on the crystal's structure and ground state.", "In a wide-gap oxide of Ti, V, Nb, Ta, Mo or W, the gap in r²SCAN is typically 0 to 15% below the measured edge of absorption, by our tests."], "values": {"host_band_gap_eV": 6.17, "p_type_limit_above_valence_band_eV": 1.49, "n_type_limit_below_conduction_band_eV": null, "growth_for_these_limits": "the best for each doping"}, "structure": {"cell": {"a": 12.874, "b": 6.27, "c": 7.874, "beta": 115.82}, "sites": [["Rb", "4i", 0.0104, 0, 0.2368], ["Rb", "4i", 0.3444, 0, 0.2553], ["W", "4i", 0.3257, 0, 0.7774], ["O", "4i", 0.1746, 0, 0.6258], ["O", "4i", 0.4097, 0, 0.6472], ["O", "8j", 0.1421, 0.2681, 0.0782]], "relaxed_in": "r²SCAN", "starting_structure": "a measured one from the Crystallography Open Database"}, "ground_state": {"method": "r²SCAN", "program": "our DFT code", "energy_above_hull_meV_per_atom": 0, "magnetic_order": "none"}, "notes_on_the_results": {"notes": ["Aligned by the mean electrostatic potential, HSE06's valence-band top lies 0.71 eV below r²SCAN's, and its conduction-band bottom 0.23 eV above r²SCAN's, whose gap is 5.24 eV with the supercell's settings. These values leave out spin–orbit coupling, which hardly changes the ground state's gap. HSE06 can make a gap this wide too narrow, and both limits too hopeful. In our tests the limits were up to 0.7 eV too hopeful in main-group oxides and nitrides, and the gaps fell shortest in salts, while those of titanates and a tantalate were about right. The chemical potentials are bounded by the crystal's competing phases, calculated in our DFT code with r²SCAN at 0 K, and by O₂ at 1000 K and 1 bar, with free energies from CODATA and the NIST-JANAF tables. Any lower form of its own formula is ignored.", "p-type limit: 1.49 eV, counted from the valence-band top into the gap. With the Fermi level there, the WO₄ vacancy (2+) costs nothing. This is in the growth that favours p-type doping most, with chemical potentials, counted from the elements at 0 K, of −2.86 eV for Rb, −6.44 eV for W and −1.10 eV for O, in equilibrium with O₂ gas at 1000 K and 1 bar and solid Rb₂W₂O₇ from the Materials Project.", "In that growth, with the Fermi level at the valence-band top, the formation energies, in the order in which the donors would pin it, are −2.99 eV for the WO₄ vacancy (2+), −1.95 eV for the O vacancy (2+), −0.12 eV for interstitial Rb (+), −0.35 eV for W on Rb (4+, spin 1/2), 0.04 eV for W on Rb (5+), 1.24 eV for the WO₄ vacancy (+, spin 1/2), 1.77 eV for the O vacancy (+, spin 1/2), 6.68 eV for W on O (3+, spin 1/2), 3.43 eV for Rb on O (+), 3.61 eV for O on Rb (+), 8.46 eV for W on O (2+), 8.86 eV for O on W (+, spin 1/2) and 12.04 eV for W on O (+, spin 1/2). Where a defect costs more at a greater charge, by these energies it never takes that charge with the Fermi level in the gap. For interstitial W (6+), Rb on O (3+), Rb on O (2+), W on O (4+), W on O (6+), W on O (8+) and a lower form of W on Rb (5+) there is only a rough estimate from PBEsol, by which each would pin the Fermi level later. Around the WO₄ vacancy (2+), its 9 nearest Rb (at first 3.65 to 4.43 Å away) move about 0.15 Å outwards, and its nearest W (at first 4.32 Å away) moves about 0.2 Å inwards, counted from where the ion's middle was.", "n-type limit: not settled, since the atoms didn't settle around one form of O on Rb (3−), which might pin first. The structures that did settle put it at −0.25 eV or more, counted from the conduction-band bottom into the gap. Only with the Fermi level at that value would the Rb vacancy (−) cost nothing. This is with chemical potentials, counted from the elements at 0 K, of −0.08 eV for Rb, 0.00 eV for W and −4.10 eV for O, in equilibrium with elemental W and solid Rb₄WO₅ from the Materials Project.", "In that growth, with the Fermi level at the conduction-band bottom, the formation energies, in the order in which the acceptors would pin it, are 0.25 eV for the Rb vacancy (−), 0.96 eV for O on Rb (3−), 0.78 eV for interstitial O (2−), 2.61 eV for O on Rb (2−, spin 1/2), 4.60 eV for Rb on O (3−), 3.61 eV for Rb on O (2−, spin 3/2), 7.19 eV for W on O (3−, spin 1/2), 2.62 eV for interstitial O (−, spin 1/2), 6.17 eV for W on O (2−, spin 1), 3.37 eV for Rb on O (−, spin 1), 13.70 eV for O on W (4−), 13.85 eV for O on W (3−, spin 1/2), 5.21 eV for O on Rb (−), 6.03 eV for W on O (−, spin 1/2), 14.03 eV for O on W (2−, spin 1) and 15.25 eV for O on W (−, spin 1/2). Where a defect costs more at a greater charge, by these energies it never takes that charge with the Fermi level in the gap. For the W vacancy (6−), a lower form of O on W (4−), O on W (6−), a lower form of Rb on O (−, spin 1), a lower form of Rb on O (3−) and W on O (4−) there is only a rough estimate from PBEsol, by which each would pin the Fermi level later. Around the Rb vacancy (−), its 8 nearest O (at first 2.87 to 3.30 Å away) move about 0.15 Å outwards.", "O on Rb (3+), O on Rb (2+) and O on W (2+) are left out, since each doesn't hold that charge here, and takes electrons from the valence band or from distant atoms. O on W (8−) is left out, since it doesn't hold that charge here, and gives electrons to the conduction band or to distant atoms. Whether a defect holds a charge was tested only in PBEsol or r²SCAN, so a state that is left out might be held with the Fermi level between r²SCAN's band edge and HSE06's. One of the runs for O on W (3−, spin 1/2) gave no usable energy, so a cheaper form may have been missed."]}, "run_times": {"this_property": ["Our DFT code, r²SCAN single point (14 atoms, 36 k-points): 11 s on 4 vCPUs (Intel Xeon Platinum 8259CL).", "Our DFT code, HSE06 single point with band energies (14 atoms, 3×3×3 k-mesh, bands at 3 k-points): 88 s on 16 vCPUs (Intel Xeon).", "Our DFT code, r²SCAN single point with band energies (14 atoms, 75 k-points, bands at 4 k-points): 16 s on 4 vCPUs (Intel Xeon 6975P-C).", "Our DFT code, r²SCAN DFPT Γ-point phonons, permittivity and Born charges with their ground state (14 atoms, 36 k-points, further k-points of its own for the field's response): 51 s on 4 vCPUs (Intel Xeon 6975P-C).", "pydefect, finite-size charge corrections, 132 runs: 2 to 4 s each on 4 vCPUs, summing to 5.0 min.", "Its runs, timed or not, include those on the perfect crystal, and any on an element, but not those behind its hull of competing phases."]}}